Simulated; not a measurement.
{"formula": "Ba8RhPd2", "space_group": "C2/m", "property": "Bader charges", "method": {"name": "r²SCAN+rVV10, with Bader's analysis of the density", "program": "our DFT code", "known_error": "In our tests on over 100 crystals, our DFT code's and VASP's mean charges of an element differed by 0.01 e in the median, and by about 0.3 e at most, in perchlorates, where our DFT code's match a calculation with all the electrons."}, "notes": ["Sites are numbered by element in the order of the structure's list, and are given only where an element's atoms differ by 0.05 e or more.", "A Bader charge is not an oxidation state: in a salt it's usually smaller, and in an alloy it also counts how the atoms share the space.", "Our own script averages the atoms' charges, and gives any maximum of the density on a bond between two like atoms of a non-metal or metalloid to those atoms.", "Electrons between the atoms, as in an electride, count as an atom's unless the density has a maximum there."], "structure": {"cell": {"a": 15.076, "b": 8.218, "c": 8.409, "beta": 90.23}, "sites": [["Ba", "4i", 0.1922, 0, 0.1221], ["Ba", "4i", 0.2836, 0, 0.6022], ["Ba", "8j", 0.0345, 0.2408, 0.7468], ["Rh", "2a", 0, 0, 0], ["Pd", "4i", 0.0952, 0, 0.4597]], "relaxed_in": "r²SCAN+rVV10", "starting_structure": "a calculated one from the Alexandria database"}, "values": {"mean_charges_e": {"Ba": 0.63, "Rh": -1.84, "Pd": -1.6}, "charges_of_unlike_sites_e": {"Ba1": 0.6, "Ba2": 0.47, "Ba3": 0.73}, "mean_basin_volumes_Å3": {"Ba": 49.6, "Rh": 40.6, "Pd": 41.8}}, "ground_state": {"method": "r²SCAN+rVV10", "program": "our DFT code", "energy_above_hull_meV_per_atom": 64, "magnetic_order": "none"}, "run_times": {"this_property": ["Our DFT code, r²SCAN+rVV10 single point with Bader charges (11 atoms, 180 k-points): 28 s on 16 vCPUs (AMD EPYC)."]}}